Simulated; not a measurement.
{"formula": "Rb2RhF6", "space_group": "P-3m1", "property": "effective masses", "method": {"name": "r²SCAN without spin–orbit coupling or phonons, as the bare bands' conductivity masses, averaged over each edge's carriers at 300 K", "program": "The DFT code and BoltzTraP2 26.3.1", "known_error": "We have no test on magnets or on bands as narrow as its electrons' and holes', whose masses depend strongly on the functional, and whose real carriers often hop as small polarons."}, "notes": ["A carrier's mass is the harmonic mean over directions.", "The distance to the next band is the least at one k-point, among the states within 0.1 eV of the edge.", "The moments are held in their order, which a real crystal may have lost at 300 K. Another order, even of nearly the same energy, can halve or double a heavy mass.", "Values are capped at 50 mₑ. A heavier mass is only rough, and the interpolation's noise can make it far too light.", "The remaining notes are on the crystal's structure and ground state.", "r²SCAN can choose the wrong magnetic order, or give one to a crystal that really has none."], "caution": "Some of these results are doubtful; see the notes after them.", "structure": {"cell": {"a": 5.913, "c": 4.778}, "sites": [["Rb", "2d", "1/3", "2/3", 0.2899], ["Rh", "1a", 0, 0, 0], ["F", "6i", 0.1562, 0.8438, 0.7771]], "relaxed_in": "r²SCAN", "starting_structure": "a calculated one from the Materials Project"}, "values": {"electron_mass_mₑ": 30, "electron_masses_by_direction_mₑ": {"in the ab plane": 20, "along c": "over 50"}, "electron_density_of_states_mass_mₑ": 14, "effective_density_of_conduction_states_at_300_K_per_cm3": 1.3e+21, "distance_to_the_next_conduction_band_of_its_spin_eV": 2.19, "hole_mass_mₑ": 19, "hole_masses_by_direction_mₑ": {"in the ab plane": 13, "along c": "over 50"}, "hole_density_of_states_mass_mₑ": 20, "effective_density_of_valence_states_at_300_K_per_cm3": 2.2e+21, "distance_to_the_next_valence_band_of_its_spin_eV": 0.0}, "ground_state": {"method": "r²SCAN", "program": "dft", "energy_above_hull_meV_per_atom": 0, "magnetic_order": "antiferromagnetic"}, "notes_on_the_results": {"notes": ["Electrons: 20.1 mₑ in the ab plane and 10000 along c, with a harmonic mean of 30.2. Their density-of-states mass, with all bands and valleys, is 13.7 mₑ. At the edge's own wavevector, the next band of its spin lies 2.49 eV higher. Among the states within 0.1 eV of the edge, that vertical distance falls to about 2.19 eV.", "Holes: 12.9 mₑ in the ab plane and 1300 along c, with a harmonic mean of 19.2. Their density-of-states mass, with all bands and valleys, is 19.5 mₑ. At the edge's own wavevector, the next band of its spin lies 0.15 eV lower. Among the states within 0.1 eV of the edge, that vertical distance falls to zero.", "The gap of these bands, 0.48 eV, is well under HSE06's, 2.32, so their edges may be other states than the real ones, or have other shapes.", "The magnetic cell is twice as large as the crystal's primitive cell. That folds the bands, so the next band can be the same one, brought from another wavevector.", "The remaining notes are on the crystal's structure and ground state.", "Learned potentials relaxed some other structures of this formula and put them higher, and DFT didn't calculate them, so one may still be lower.", "Without a U, the gap in r²SCAN of a compound with moments on an open d shell can be several times too narrow.", "The ground state leaves out spin–orbit coupling, which is strong on Rh, and can change or remove the moments, and with them the order and any gap."]}, "run_times": {"this_property": ["r²SCAN single point with band energies, 4 runs (18 atoms, 192 k-points, spin-polarised): from 9 s (bands at 31 k-points) to 45 s (bands at 320 k-points) on 16 vCPUs (AMD EPYC), summing to 98 s.", "BoltzTraP2, band interpolation and Boltzmann transport (18 atoms, 10 bands, 46 irreducible k-points): 5 s on 4 vCPUs (AMD EPYC).", "Together these used 26 vCPU-minutes."]}}